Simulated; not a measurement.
{"conductor": "Mo (bcc)", "boundary": "Σ5 (001) twist boundary", "disorientation_deg": 36.9, "guest": "W", "series": ["The resistance that guests add to the Σ5 (001) twist boundary of Mo (bcc)", "The resistance that W adds to conductors' grain boundaries"], "method": "Landauer transmission at zero bias between two semi-infinite perfect crystals, from plane-wave PAW DFT in our DFT code, in r²SCAN, PBEsol and LAK (the meta-GGA of Lebeda, Aschebrock and Kümmel), all on one structure. The junction's potential comes from a slab of 166 atoms, with about 15 Å or more of each crystal, k-points that span 38 Å or more, a Gaussian smearing of 0.1 eV and no search for lower electronic states. Each crystal's potential comes from a bulk run of its own. The plane waves fade out smoothly around 450 eV in r²SCAN, 330 eV in PBEsol and 570 eV in LAK. The conductance per area, G, is averaged over the electrons' energies at 300 K, with the atoms at rest, and is summed over 620 inequivalent k-points in r²SCAN, which the program refined. With G₁ and G₂ the perfect crystals' ballistic conductances, the specific resistance is 1/G − (1/G₁ + 1/G₂)/2, a formula that takes the arriving electrons' directions to be randomised. 1 fΩ m² is 10⁻¹⁵ Ω m². Those sizes and methods are of the cell with 2.01 guests per nm². The clean boundary has the same cutoffs, in its own repeat.", "structure_found_by": "The clean boundary is flat, ordered and at 0 K. 1,030 trials on interatomic potentials, ranked by the learned potential PET-MAD, proposed its forms. r²SCAN relaxed the best in a periodic bicrystal, whose boundaries are about 13 Å apart, and this is the lowest that ended soundly, or the simplest that ties with it. It was then set between two perfect crystals at r²SCAN's lattice, which were held at the offset of that bicrystal's grains, and r²SCAN relaxed the 21 Å between them again, in a slab with about 7 Å or more of each. At 1.01 guests per nm², a learned potential proposed the guest's sites, r²SCAN relaxed 8 of them, and the lowest sound one was taken. Each denser cell starts from that site in a smaller repeat, with no new search, so it needn't be the lowest form at its coverage, and whether it would form wasn't calculated. Every cell was relaxed as a bicrystal with guests at one of its two boundaries, whose grains could part and slide, and then between perfect crystals as the clean one was. The guests are an ordered array, and not a random one. The dilute guest had no moment over 0.1 μB, so no cell has spin.", "tests": "On 15 ordered grain boundaries in 11 conductors, 25 Å of each crystal in the slab changed the resistance by at most 0.5%. Relaxing a region about 10 Å thicker around each of those boundaries changed its resistance by at most 2%. As a second code, SIESTA with TBtrans repeated 200 of our smaller ordered boundaries in PBEsol, on the same structures and by the same formula. Of those, 95 had a guest, and 183 were drawn at random. It gave no result on 2 more. Our DFT code's whole resistance differed from SIESTA's by a median 1.3%, and by at most 20%. In seven null tests, in which the guest was the host's own atom in a shaken supercell, the resistance came within 1.5% of the clean boundary's, and our margin for a real change is twice that. Without the refined run, what the guests add in the main method moved by a median 0.2% of the clean boundary's resistance, and by at most 3%, in 51 cells of 19 cases. A null test at copper's coherent twin was then 3.6% off, so without that run the margin is 7% at a boundary that reflects under a tenth.", "lab_check": "We found no usable measurement of what a known amount of an impurity adds to a boundary's resistance. On elemental metals' clean boundaries this method missed its lab check, as in earlier studies, since real polycrystals resisted up to several times as much.", "the_dilute_site": {"about": "In r²SCAN, PBEsol and RPBE, on r²SCAN's structures, scaled to each method's lattice, at a fixed length and at 0 K. A negative energy favours the boundary over the guest's lowest site in the bulk. In 20 tests, twice the area moved such an energy by about 0.04 eV on average (3 to 6% of the mean size), and by 0.2 eV at most. The lab check above isn't of these energies.", "sort": "in place of Mo", "distance_from_the_boundary's_plane_A": 3.39, "segregation_energy_eV": {"r²SCAN": 0.03, "PBEsol": 0.03, "RPBE": 0.03}}, "by_coverage": [{"guests_per_nm2": 1.01, "guests'_spacing_along_their_rows_and_between_those_A": [10.0, 9.9], "doubts": ["Some of these results are doubtful; see the notes after them."], "results": {"r²SCAN": {"specific_resistance_fOhm_m2": 1.12, "conductance_per_fOhm_m2": 0.518, "perfect_crystal's_ballistic_conductance_per_fOhm_m2": 1.24, "percent_of_channels_reflected": 58.1, "percent_that_must_reflect_for_want_of_a_channel_at_the_same_wavevector_of_this_cell": 4.0, "program's_estimate_of_the_k_sum's_error_in_the_conductance_percent": 0.9}, "PBEsol": {"specific_resistance_fOhm_m2": 1.08, "conductance_per_fOhm_m2": 0.5373, "perfect_crystal's_ballistic_conductance_per_fOhm_m2": 1.27, "percent_of_channels_reflected": 57.8, "percent_that_must_reflect_for_want_of_a_channel_at_the_same_wavevector_of_this_cell": 4.0, "program's_estimate_of_the_k_sum's_error_in_the_conductance_percent": 0.7}, "LAK": {"specific_resistance_fOhm_m2": 1.2, "conductance_per_fOhm_m2": 0.4922, "perfect_crystal's_ballistic_conductance_per_fOhm_m2": 1.2, "percent_of_channels_reflected": 58.8, "percent_that_must_reflect_for_want_of_a_channel_at_the_same_wavevector_of_this_cell": 3.0, "program's_estimate_of_the_k_sum's_error_in_the_conductance_percent": 0.9}}, "clean_boundary's_specific_resistance_fOhm_m2": {"r²SCAN": 1.12, "PBEsol": 1.07, "LAK": 1.19}, "added_resistance_fOhm_m2": {"r²SCAN": 0.01, "PBEsol": 0.01, "LAK": 0.01}, "added_as_percent_of_the_clean": {"r²SCAN": 0, "PBEsol": 1, "LAK": 1}, "agreement": "The change is within our margin of 3% in every method.", "in_r²SCAN": {"guest's_neighbours_within_1.25_times_its_shortest_bonds_A": {"Mo": [2.69, 2.7, 2.7, 2.71, 2.76, 2.76, 2.81, 2.9, 3.02, 3.08, 3.12, 3.14, 3.16, 3.19]}, "widening_over_the_clean_boundary_A": 0.0, "grains'_slide_from_the_start_A": 0.0, "largest_change_in_a_distance_under_3.5_A_from_the_start_A": 0.01, "guest's_Bader_charge_e": -0.16}, "notes_on_the_results": {"doubts": ["In r²SCAN and PBEsol and LAK this cell or the clean one lacks the second, refined self-consistent run, so their difference is less sure.", "In the transmission's longer slab r²SCAN leaves a force of 0.11 eV/Å on a relaxed atom."]}}, {"guests_per_nm2": 2.01, "guests'_spacing_along_their_rows_and_between_those_A": [7.0, 7.1], "doubts": ["Some of these results are doubtful; see the notes after them."], "results": {"r²SCAN": {"specific_resistance_fOhm_m2": 1.14, "conductance_per_fOhm_m2": 0.514, "perfect_crystal's_ballistic_conductance_per_fOhm_m2": 1.24, "percent_of_channels_reflected": 58.4, "percent_that_must_reflect_for_want_of_a_channel_at_the_same_wavevector_of_this_cell": 7.0, "program's_estimate_of_the_k_sum's_error_in_the_conductance_percent": 0.9}, "PBEsol": {"specific_resistance_fOhm_m2": 1.09, "conductance_per_fOhm_m2": 0.5342, "perfect_crystal's_ballistic_conductance_per_fOhm_m2": 1.27, "percent_of_channels_reflected": 58.0, "percent_that_must_reflect_for_want_of_a_channel_at_the_same_wavevector_of_this_cell": 7.0, "program's_estimate_of_the_k_sum's_error_in_the_conductance_percent": 0.8}, "LAK": {"specific_resistance_fOhm_m2": 1.21, "conductance_per_fOhm_m2": 0.4884, "perfect_crystal's_ballistic_conductance_per_fOhm_m2": 1.2, "percent_of_channels_reflected": 59.2, "percent_that_must_reflect_for_want_of_a_channel_at_the_same_wavevector_of_this_cell": 6.0, "program's_estimate_of_the_k_sum's_error_in_the_conductance_percent": 0.8}}, "clean_boundary's_specific_resistance_fOhm_m2": {"r²SCAN": 1.12, "PBEsol": 1.07, "LAK": 1.19}, "added_resistance_fOhm_m2": {"r²SCAN": 0.02, "PBEsol": 0.02, "LAK": 0.02}, "added_as_percent_of_the_clean": {"r²SCAN": 2, "PBEsol": 2, "LAK": 2}, "agreement": "The change is within our margin of 3% in every method.", "in_r²SCAN": {"guest's_neighbours_within_1.25_times_its_shortest_bonds_A": {"Mo": [2.69, 2.7, 2.7, 2.71, 2.76, 2.76, 2.81, 2.89, 3.02, 3.08, 3.12, 3.14, 3.16, 3.19]}, "widening_over_the_clean_boundary_A": 0.0, "grains'_slide_from_the_start_A": 0.01, "largest_change_in_a_distance_under_3.5_A_from_the_start_A": 0.06, "guest's_Bader_charge_e": -0.16}, "notes_on_the_results": {"doubts": ["In r²SCAN and PBEsol and LAK this cell or the clean one lacks the second, refined self-consistent run, so their difference is less sure.", "In the transmission's longer slab r²SCAN leaves a force of 0.11 eV/Å on a relaxed atom."]}}], "the_boundary": {"about": "In r²SCAN, for the clean boundary in the periodic bicrystal. A bond joins atoms within 3.8 Å. An atom is disturbed if its neighbours lie, as a root mean square, over a tenth of the shortest bond from their places in either grain.", "lattice_constants_A": [3.151, 3.151, 3.151], "energy_J_m2": 2.285, "excess_volume_A3_per_A2": 0.18, "repeat's_area_A2": 49.6, "the_boundary's_plane_is": "no mirror or glide plane", "disturbed_atoms_per_nm2": 36.3, "net_bonds_missing_per_nm2": 8.1, "shortest_distances_A": {"bicrystal": {"Mo–Mo": 2.51}, "bulk": {"Mo–Mo": 2.73}}}, "structure_at_2.01_guests_per_nm2": {"guest's_place_among_the_atoms_between_counted_from_0": 24, "repeat_in_the_plane_A": [[4.9818, -4.9818, 0.0], [4.9818, 4.9818, 0.0]], "lower_crystal": {"fills_the_heights_below_A": 2.61, "vectors_A": [[2.9891, -0.9964, 0.0], [0.9964, 2.9891, 0.0], [-1.9927, -0.9964, 1.5754]], "atoms_A": [["Mo", 1.496, -0.498, 6.549]]}, "atoms_between_A": [["Mo", 5.482, 1.495, 3.402], ["Mo", 1.495, -0.498, 3.402], ["Mo", 2.493, 2.49, 3.405], ["Mo", 8.47, 0.499, 3.406], ["Mo", 4.486, -1.495, 3.402], ["Mo", 3.486, 0.5, 4.965], ["Mo", 4.487, 3.487, 4.973], ["Mo", 5.482, -3.487, 4.964], ["Mo", 6.477, -0.498, 4.973], ["Mo", 2.496, -2.493, 4.965], ["Mo", 1.495, -0.498, 6.549], ["Mo", 4.488, -1.494, 6.55], ["Mo", 2.495, 2.493, 6.556], ["Mo", 5.482, 1.493, 6.553], ["Mo", 8.47, 0.496, 6.56], ["Mo", 5.483, -3.487, 8.104], ["Mo", 3.486, 0.498, 8.106], ["Mo", 2.497, -2.491, 8.107], ["Mo", 6.475, -0.49, 8.144], ["Mo", 4.489, 3.476, 8.143], ["Mo", 1.477, -0.49, 9.69], ["Mo", 4.505, -1.5, 9.691], ["Mo", 5.486, 1.494, 9.702], ["Mo", 7.481, -2.454, 9.699], ["W", 8.469, 0.464, 9.703], ["Mo", 5.488, -3.482, 11.168], ["Mo", 3.392, 0.441, 11.173], ["Mo", 2.595, -2.424, 11.177], ["Mo", 4.612, 3.355, 11.357], ["Mo", 6.356, -0.36, 11.361], ["Mo", 8.54, 0.273, 12.714], ["Mo", 7.415, -2.261, 12.723], ["Mo", 1.461, -0.126, 13.063], ["Mo", 4.53, -1.87, 13.072], ["Mo", 4.243, 0.942, 13.499], ["Mo", 6.727, 2.048, 13.502], ["Mo", 6.137, -0.161, 14.828], ["Mo", 4.832, 3.152, 14.827], ["Mo", 1.928, 1.881, 15.024], ["Mo", 4.059, -3.875, 15.023], ["Mo", 2.994, -0.996, 15.057], ["Mo", 6.94, 1.985, 16.495], ["Mo", 4.03, 1.004, 16.495], ["Mo", 7.976, -0.997, 16.508], ["Mo", 4.985, -1.973, 16.513], ["Mo", 1.003, -0.02, 16.512], ["Mo", 4.977, 2.991, 18.049], ["Mo", 5.993, -0.003, 18.049], ["Mo", 3.99, -3.981, 18.092], ["Mo", 1.999, 1.988, 18.092], ["Mo", 2.995, -0.997, 18.1], ["Mo", 6.977, 1.992, 19.64], ["Mo", 7.976, -0.997, 19.647], ["Mo", 3.994, 0.996, 19.64], ["Mo", 4.988, -1.99, 19.648], ["Mo", 1.002, -0.004, 19.648], ["Mo", 5.984, -0.002, 21.224], ["Mo", 4.988, 2.989, 21.224], ["Mo", 3.99, -3.984, 21.233], ["Mo", 2.995, -0.997, 21.235], ["Mo", 2.001, 1.989, 21.233], ["Mo", 4.988, -1.993, 22.795], ["Mo", 3.991, 0.996, 22.793], ["Mo", 7.977, -0.998, 22.797], ["Mo", 6.981, 1.991, 22.793], ["Mo", 1.003, -0.002, 22.795]], "upper_crystal": {"fills_the_heights_above_A": 23.588, "vectors_A": [[2.9891, 0.9964, 0.0], [-0.9964, 2.9891, 0.0], [-0.9964, -1.9927, 1.5754]], "atoms_A": [["Mo", 6.981, 1.991, 19.649]]}}, "notes_on_the_results": {"doubts": ["In r²SCAN the guest hardly binds to this boundary, if at all, so it wouldn't gather there. Its site lies 3.4 Å from the plane, inside a grain."]}, "run_times": ["r²SCAN relaxation between two leads, in our DFT code (106 atoms): 16 s on one H200.", "r²SCAN relaxation of a bicrystal and its third vector, in our DFT code, 4 runs (82 to 164 atoms): 76 to 289 s each on 32 vCPUs (AMD EPYC, AMD EPYC 9755, Intel Xeon).", "r²SCAN relaxation between two leads, in our DFT code, 2 runs (106 to 212 atoms): 672 to 1,532 s each on 32 vCPUs (Intel Xeon).", "r²SCAN transmission in our DFT code (332 atoms): 673 s on one H100.", "PBEsol transmission in our DFT code (332 atoms): 570 s on one H100.", "LAK transmission in our DFT code, 2 runs (166 to 332 atoms): 234 to 810 s each on one H100.", "r²SCAN transmission in our DFT code, 2 runs (166 atoms): 3,151 to 4,591 s each on 32 vCPUs (AMD EPYC, AMD EPYC 9755).", "PBEsol transmission in our DFT code, 2 runs (166 atoms): 1,920 to 4,663 s each on 32 vCPUs (AMD EPYC, Intel Xeon).", "LAK transmission in our DFT code (166 atoms): 3,453 s on 32 vCPUs (AMD EPYC)."]}